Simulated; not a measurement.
{"formula": "Ba4Zn3Si5", "space_group": "P-6m2", "property": "optical response and colour of a metal", "method": {"name": "r²SCAN", "program": "dft", "known_error": "In our tests on 21 metals, its reflectance near 633 nm missed the measured one by 4 percentage points in the median, but by 19 to 28 in copper, TiN and AuAl₂, and in an earlier test by 38 in VN."}, "notes": ["The spectrum is that of independent particles, without local fields or spin–orbit coupling. The free electrons' damping isn't calculated, but taken as 0.1 eV. The transitions between bands are smeared by 0.1 eV, and their lifetimes, which would smooth peaks and dips, are left out.", "A reflectance is a flat surface's at normal incidence, and the colour is that of its mirror reflection in daylight. They and ε are means over polarisations. The film is free-standing and has that mean ε, and the sunlight is AM1.5G. The sphere is far smaller than the wavelength, and a value for a range is a mean over photon energy. The dip is the lowest clear local minimum from 390 to 750 nm, and its place is only rough.", "The lowest plasmon is taken as the first energy at which ε₁ rises through zero with an ε₂ under 2, or under 5 if that zero is sharp. The strongest peak of energy loss can lie far higher. Over 8 eV ε₁ often grazes zero, so the plasmon can be many eV wide, and another zero could have counted. Its energy hasn't been tested against measurement."], "values": {"unscreened_plasma_energy_of_free_electrons_eV": 3.23, "least_unscreened_plasma_energy_over_polarisations_eV": 0.41, "polarisation_of_plasmon_and_onset": "across c", "lowest_plasmon_eV": 10.95, "interband_onset_eV": null, "reflectance_percent": {"450 nm": 41, "550 nm": 34, "633 nm": 37, "650 nm": 38}, "permittivity_at_633_nm": {"ε1": 3.6, "ε2": 9.7}, "dip_in_reflectance": {"wavelength_nm": 390, "reflectance_percent": 33}, "interband_ε2": {"0.5 eV": 17, "0.75 eV": 13, "1 eV": 7.2, "1.25 eV": 17, "1.5 eV": 14, "2 eV": 9.6, "3 eV": 8.8, "5 eV": 7.7}, "colour_CIELAB": {"L*": 66, "a*": 5, "b*": -5, "C*": 7}, "sunlight_absorbed_by_an_opaque_piece_percent": 56, "daylight_through_a_10_nm_film_percent": 42, "width_of_hyperbolic_range_eV": 0.33, "absorption_of_a_small_sphere_in_water_um2_per_um3": {"400 to 700 nm": 17, "700 to 1350 nm": 7.6}, "mean_interband_ε2_from_800_to_2500_nm": 13}, "structure": {"cell": {"a": 4.298, "c": 19.923}, "sites": [["Ba", "2g", 0, 0, 0.1247], ["Ba", "2g", 0, 0, 0.3745], ["Zn", "1c", "1/3", "2/3", 0], ["Zn", "2i", "2/3", "1/3", 0.2504], ["Si", "1d", "1/3", "2/3", 0.5], ["Si", "1e", "2/3", "1/3", 0], ["Si", "1f", "2/3", "1/3", 0.5], ["Si", "2h", "1/3", "2/3", 0.2487]], "relaxed_in": "r²SCAN", "starting_structure": "a calculated one, made by putting other elements into a structure from the Materials Project or the Crystallography Open Database and relaxing it with the learned potential PET-OMat"}, "ground_state": {"method": "r²SCAN", "program": "dft", "energy_above_hull_meV_per_atom": 43, "magnetic_order": "none"}, "notes_on_the_results": {"notes": ["The free electrons' plasma energy is 3.23 eV (3.9 across c and 0.4 along c). The plasmon is given for light polarised across c, where the crystal conducts best. That polarisation's ε₁ first rises through zero at 1.03 eV, but with an ε₂ of 9.2 that is too damped to count as a plasmon. The lowest zero that is sharp, or has little loss, is the plasmon at 10.95 eV.", "Up to 8 eV, the mean ε₂ of the transitions between bands has local peaks of 17 at 1.3 eV, 13 at 2.7 eV and 12 at 3.6 eV. For light polarised across c, the ε₂ of the transitions between bands is already over 1 at 0.3 eV, the lowest energy that is looked at, so no onset is given. A clear window, in which it stays under 1 just above the plasmon, is looked for only where the plasmon lies under 5 eV.", "Between 0.5 and 5 eV, a small sphere of it in water absorbs with its most prominent peak at 3.04 eV, where its cross-section for each volume is 24 μm² per μm³ and ε is 0.85 + 9.6i for the polarisation that absorbs most. By 5 eV that cross-section has risen further, to 67. The sphere's plasmon needs ε₁ near −3.5 and a small ε₂.", "From 0.3 eV, the lowest energy that is looked at, to 0.63 eV the crystal is hyperbolic: ε₁ is negative for one polarisation and positive for another, and in both larger in size than ε₂. The loss matters least at 0.44 eV, where ε is −62 + 40i across c and 12 + 8.0i along c. Its upper end is set by the negative ε₁, and just beyond it ε is −26 + 26i across c."]}, "run_times": {"this_property": ["r²SCAN single point with independent-particle optics (12 atoms, 300 k-points, 158 bands, k·p interpolation between the k-points): 2.3 min on 4 vCPUs (AMD EPYC)."]}}